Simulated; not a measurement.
{"formula": "La2Sc2Sn2O", "space_group": "I4/mmm", "property": "optical response and colour of a metal", "method": {"name": "r²SCAN", "program": "dft", "known_error": "In our tests on 21 metals, its reflectance near 633 nm missed the measured one by 4 percentage points in the median, but by 19 to 28 in copper, TiN and AuAl₂, and in an earlier test by 38 in VN."}, "notes": ["The spectrum is that of independent particles, without local fields or spin–orbit coupling. The free electrons' damping isn't calculated, but taken as 0.1 eV. The transitions between bands are smeared by 0.1 eV, and their lifetimes, which would smooth peaks and dips, are left out.", "A reflectance is a flat surface's at normal incidence, and the colour is that of its mirror reflection in daylight. They and ε are means over polarisations. The film is free-standing and has that mean ε, and the sunlight is AM1.5G. The sphere is far smaller than the wavelength, and a value for a range is a mean over photon energy. The dip is the lowest clear local minimum from 390 to 750 nm, and its place is only rough.", "These are the figures of the magnetic order that is given, and can change much with that order. The plasma energy and colour can be far off if the moments are false. r²SCAN misplaces the f levels of La, so the transitions from or to them are unreliable.", "The lowest plasmon is taken as the first energy at which ε₁ rises through zero with an ε₂ under 2, or under 5 if that zero is sharp. The strongest peak of energy loss can lie far higher. Over 8 eV ε₁ often grazes zero, so the plasmon can be many eV wide, and another zero could have counted. Its energy hasn't been tested against measurement.", "The remaining notes are on the crystal's structure and ground state.", "r²SCAN can give a metal moments that are too large, or that the real one lacks, and can choose the wrong order."], "structure": {"cell": {"a": 4.473, "c": 17.102}, "sites": [["La", "4e", 0, 0, 0.1729], ["Sc", "4c", 0, 0.5, 0], ["Sn", "4e", 0, 0, 0.3767], ["O", "2a", 0, 0, 0]], "relaxed_in": "r²SCAN", "starting_structure": "a calculated one from the Alexandria database"}, "values": {"unscreened_plasma_energy_of_free_electrons_eV": 1.93, "least_unscreened_plasma_energy_over_polarisations_eV": 1.46, "polarisation_of_plasmon_and_onset": "across c", "lowest_plasmon_eV": 13.27, "interband_onset_eV": null, "reflectance_percent": {"450 nm": 39, "550 nm": 40, "633 nm": 46, "650 nm": 47}, "permittivity_at_633_nm": {"ε1": 2.7, "ε2": 15}, "dip_in_reflectance": {"wavelength_nm": 440, "reflectance_percent": 39}, "interband_ε2": {"0.5 eV": 27, "0.75 eV": 19, "1 eV": 17, "1.25 eV": 16, "1.5 eV": 15, "2 eV": 14, "3 eV": 11, "5 eV": 7.3}, "colour_CIELAB": {"L*": 70, "a*": 3, "b*": 2, "C*": 4}, "sunlight_absorbed_by_an_opaque_piece_percent": 56, "daylight_through_a_10_nm_film_percent": 35, "width_of_hyperbolic_range_eV": 0.0, "absorption_of_a_small_sphere_in_water_um2_per_um3": {"400 to 700 nm": 16, "700 to 1350 nm": 5.5}, "mean_interband_ε2_from_800_to_2500_nm": 18}, "ground_state": {"method": "r²SCAN", "program": "dft", "energy_above_hull_meV_per_atom": 0, "magnetic_order": "ferromagnetic"}, "notes_on_the_results": {"notes": ["The free electrons' plasma energy is 1.93 eV (2.1 across c and 1.5 along c). The plasmon is given for light polarised across c, where the crystal conducts best. That polarisation's ε₁ first rises through zero at 0.55 eV, but with an ε₂ of 25 that is too damped to count as a plasmon. The lowest zero that is sharp, or has little loss, is the plasmon at 13.27 eV. By axis, the lowest plasmons are: none under 8 eV (a zero at 0.55 eV is too damped) across c and 6.93 eV (a zero at 0.19 eV is too damped) along c.", "Up to 8 eV, the mean ε₂ of the transitions between bands has a local peak of 8.1 at 5.9 eV. For light polarised across c, the ε₂ of the transitions between bands is already over 1 at 0.3 eV, the lowest energy that is looked at, so no onset is given. A clear window, in which it stays under 1 just above the plasmon, is looked for only where the plasmon lies under 5 eV.", "At 633 nm, depending on the polarisation, it reflects 49% across c and 40% along c, a contrast of 9 points.", "Between 0.5 and 5 eV, a small sphere of it in water absorbs with its most prominent peak at 4.20 eV, where its cross-section for each volume is 58 μm² per μm³ and ε is −0.45 + 6.2i for the polarisation that absorbs most. The sphere's plasmon needs ε₁ near −3.5 and a small ε₂.", "From 4.88 eV to 5.83 eV, ε₁ is negative for one polarisation and positive for another, and that is the widest of several such stretches. But to count as hyperbolic it has to be larger in size than ε₂ in both, and no such range is 0.05 eV wide. Within that stretch it comes nearest at 5.14 eV, where ε is 0.93 + 6.9i across c and −0.97 + 7.2i along c."]}, "run_times": {"this_property": ["r²SCAN single point with independent-particle optics (7 atoms, 512 k-points, 82 empty bands, spin-polarised): 30 min on 4 vCPUs (AMD EPYC)."]}}